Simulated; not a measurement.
{"formula": "K3NpO4(O2)2", "space_group": "P2_1/c", "property": "orbital make-up of the electronic states", "method": {"name": "r²SCAN, with Löwdin's projections of the states", "program": "our DFT code", "known_error": "In our tests on 61 crystals, our DFT code and VASP agreed within 0.05 eV on a centre and 1 point on a share nine times in ten, but another choice of orbitals often changes a share by 10 to 60% of itself, and typically moves a centre by 0.1 eV, or by 0.3 for an early metal's d and 0.7 for a metal's p."}, "notes": ["Our DFT code projects the states on free atoms' orbitals, made orthogonal by Löwdin's method, and our own script averages over energy, so counts and shares are approximate.", "A shell's centre is the mean energy of the middle 80% of its filled states, over all its element's atoms, and its marks are the means around their 10% and 90% points. Its count includes its share of the bonds, so a formally empty shell has one too.", "What a shell has below the lowest energy that is counted, as in the 2s bands of N, O and F, is left out, so its count can be short.", "Energies are from the valence-band top, and states are counted down to −12 eV, or −17 for K 3p. A shell may have gaps between its marks, so its centre is a mean and needn't be a level. Weight in a distant band can pull a mark far out, and the centre too.", "In reality the 5f states of Np are much changed by spin–orbit coupling and by correlation, which are left out, so their figures are only a rough guide.", "The shares of the highest filled and the lowest empty state are means over any states that are degenerate with them. Those within 0.3 eV can differ, since a flatter band nearby can outweigh that state.", "The rest of the states lies in shells that aren't named, such as most elements' outer s, or in no orbital, as between the atoms. Most metals' empty p shells aren't projected on, so their neighbours' counts and shares take in part of that weight.", "The d shell of Np is wide enough to take in part of the neighbours' states, so its weight in the filled states can be too high.", "The remaining notes are on the crystal's structure and ground state.", "Where the moments lie on non-metals, the gap in r²SCAN can be far narrower than a hybrid functional's.", "r²SCAN can choose the wrong magnetic order, or give one to a crystal that really has none."], "structure": {"cell": {"a": 6.644, "b": 8.766, "c": 8.243, "beta": 119.41}, "sites": [["K", "2a", 0, 0, 0], ["K", "4e", 0.4286, 0.2242, 0.4299], ["Np", "2c", 0, 0, 0.5], ["O", "4e", 0.1088, 0.2016, 0.5527], ["O", "4e", 0.1731, 0.5339, 0.8796], ["O", "4e", 0.3185, 0.5776, 0.3001], ["O", "4e", 0.4849, 0.0228, 0.1806]], "relaxed_in": "r²SCAN", "starting_structure": "a calculated one from the Alexandria database"}, "values": {"filled_shells": {"K 3p": {"electrons_per_atom": 6.0, "centre_eV": -12.69, "lower_mark_eV": -12.8, "upper_mark_eV": -12.5}, "Np 6d": {"electrons_per_atom": 1.7, "centre_eV": -4.06, "lower_mark_eV": -5.8, "upper_mark_eV": -3.2}, "Np 5f": {"electrons_per_atom": 3.7, "centre_eV": -2.63, "lower_mark_eV": -3.8, "upper_mark_eV": -1.2}, "O 2p": {"electrons_per_atom": 4.3, "centre_eV": -3.65, "lower_mark_eV": -6.7, "upper_mark_eV": -0.8}}, "shares_within_0.3_eV_of_the_valence_band_top_percent": {"O 2p": 93, "Np 5f": 4, "Np 6d": 1, "the rest": 3}, "shares_within_0.3_eV_of_the_conduction_band_bottom_percent": {"Np 5f": 52, "O 2p": 46, "the rest": 2}, "shares_of_the_highest_filled_state_percent": {"O 2p": 91, "Np 5f": 7, "the rest": 3}, "shares_of_the_lowest_empty_state_percent": {"Np 5f": 97, "O 2p": 3}}, "ground_state": {"method": "r²SCAN", "program": "our DFT code", "energy_above_hull_meV_per_atom": 55, "magnetic_order": "antiferromagnetic"}, "notes_on_the_results": {"notes": ["The highest energy at which K 3p holds most of the states is −12.42 eV, and the next band begins 5.20 eV above that."]}, "run_times": {"this_property": ["Our DFT code, r²SCAN single point with density of states (48 atoms, 48 k-points, 245-point k-mesh for the density of states, spin-polarised): 12 min on 16 vCPUs (Intel Xeon)."]}}